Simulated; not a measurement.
{"formula": "Ti2Ni2Zn3", "space_group": "R-3m", "property": "Bader charges", "method": {"name": "r²SCAN, with Bader's analysis of the density", "program": "our DFT code", "known_error": "In our tests on over 100 crystals, our DFT code's and VASP's mean charges of an element differed by 0.01 e in the median, and by about 0.3 e at most, in perchlorates, where our DFT code's match a calculation with all the electrons."}, "notes": ["Sites are numbered by element in the order of the structure's list, and are given only where an element's atoms differ by 0.05 e or more.", "A Bader charge is not an oxidation state: in a salt it's usually smaller, and in an alloy it also counts how the atoms share the space.", "Our own script averages the atoms' charges, and gives any maximum of the density on a bond between two like atoms of a non-metal or metalloid to those atoms.", "Electrons between the atoms, as in an electride, count as an atom's unless the density has a maximum there."], "structure": {"cell": {"a": 4.227, "c": 18.669}, "sites": [["Ti", "6c", 0, 0, 0.3951], ["Ni", "6c", 0, 0, 0.2632], ["Zn", "3a", 0, 0, 0], ["Zn", "6c", 0, 0, 0.1357]], "relaxed_in": "r²SCAN", "starting_structure": "a calculated one from the Alexandria database"}, "values": {"mean_charges_e": {"Ti": 1.35, "Ni": -1.09, "Zn": -0.17}, "charges_of_unlike_sites_e": {"Zn1": -0.24, "Zn2": -0.13}, "mean_basin_volumes_Å3": {"Ti": 10.5, "Ni": 15.8, "Zn": 14.6}}, "ground_state": {"method": "r²SCAN", "program": "our DFT code", "energy_above_hull_meV_per_atom": 54, "magnetic_order": "none"}, "run_times": {"this_property": ["Our DFT code, r²SCAN single point with Bader charges (7 atoms, 1,323 k-points): 27 s on 4 vCPUs (AMD EPYC)."]}}